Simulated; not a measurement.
{"formula": "AgTaO2(SeO3)", "space_group": "Pbcm", "property": "dielectric response", "method": {"name": "r²SCAN perturbation theory, at 0 K", "program": "dft"}, "notes": ["The indices and the reflectance, at normal incidence, hold well below the gap and above the vibrations, and the polarisability is by Clausius and Mossotti's relation. A single permittivity is a mean over directions, and the single index and the reflectance follow from the mean electronic permittivity. The principal indices are listed lowest first, and the birefringence is their spread.", "Tensors have x along a and y in the plane of a and b, and a Born tensor is that of the atom at its site's listed position, with a row for each direction of the field. An element's sites are numbered in the structure's order.", "The listed frequencies are harmonic, at Γ and transverse, with each degenerate set given once, and a negative one is imaginary. Stability away from Γ wasn't calculated.", "The values leave out spin–orbit coupling.", "The remaining notes are on the crystal's structure and ground state.", "r²SCAN puts Cu's and Ag's filled d levels too high, so such a compound's gap is typically 0.8 to 1.5 eV too narrow, and can close."], "structure": {"cell": {"a": 3.862, "b": 21.504, "c": 5.514}, "sites": [["Ag", "4d", 0.0365, 0.0247, 0.25], ["Ta", "4d", 0.0854, 0.1891, 0.25], ["Se", "4d", 0.3907, 0.3883, 0.25], ["O", "4c", 0.1088, 0.25, 0], ["O", "4d", 0.4546, 0.4651, 0.25], ["O", "4d", 0.3981, 0.6776, 0.25], ["O", "8e", 0.0983, 0.1165, 0.5103]], "relaxed_in": "r²SCAN", "starting_structure": "a guess, made by putting other elements into another crystal's structure, and relaxing or resizing it with learned potentials"}, "values": {"static_permittivity": null, "electronic_permittivity": 4.35, "ionic_permittivity": null, "refractive_index": 2.09, "principal_refractive_indices": [2.039, 2.088, 2.132], "birefringence": 0.093, "reflectance_below_the_gap": 0.124, "electronic_polarisability_Å3_per_formula_unit": 14.4, "static_permittivity_tensor": null, "electronic_permittivity_tensor": [[4.36, 0, 0], [0, 4.16, 0], [0, 0, 4.55]], "born_charges_e": [{"site": "Ag", "mean": 1.32, "tensor": [[1.32, 0.06, 0], [0.1, 1.56, 0], [0, 0, 1.09]]}, {"site": "Ta", "mean": 7.92, "tensor": [[8.49, -0.12, 0], [0.46, 7.1, 0], [0, 0, 8.16]]}, {"site": "Se", "mean": 2.86, "tensor": [[2.39, 0.57, 0], [1.08, 2.49, 0], [0, 0, 3.7]]}, {"site": "O1", "mean": -3.02, "tensor": [[-1.14, 0, 0], [0, -3.45, 2.24], [0, 3.05, -4.48]]}, {"site": "O2", "mean": -1.51, "tensor": [[-1.3, -0.63, 0], [-0.11, -2.34, 0], [0, 0, -0.89]]}, {"site": "O3", "mean": -3.14, "tensor": [[-6.66, 0.11, 0], [0.21, -1.31, 0], [0, 0, -1.44]]}, {"site": "O4", "mean": -2.22, "tensor": [[-1.56, 0.04, -0.49], [0.42, -2.02, 1.13], [-1.02, 0.78, -3.07]]}], "infrared_active_frequencies_cm-1": [-27, 36, 47, 63, 66, 79, 103, 122, 124, 132, 155, 174, 176, 185, 195, 254, 257, 290, 299, 299, 350, 354, 378, 387, 433, 485, 514, 560, 569, 588, 673, 684, 756, 828, 837, 981], "permittivity_that_each_adds": null, "other_optical_frequencies_cm-1": [-10, 17, 33, 35, 50, 52, 57, 68, 74, 84, 95, 96, 107, 125, 126, 127, 142, 155, 157, 157, 164, 178, 183, 183, 185, 195, 246, 248, 254, 254, 256, 265, 295, 301, 305, 308, 331, 350, 366, 374, 393, 433, 437, 437, 509, 511, 562, 569, 588, 613, 613, 672, 747, 750, 835, 835, 1020], "highest_polar_longitudinal_frequency_cm-1": 1020}, "ground_state": {"method": "r²SCAN", "program": "dft", "energy_above_hull_meV_per_atom": 0, "magnetic_order": "none"}, "notes_on_the_results": {"notes": ["The static permittivity is too unsure to count as a result. A vibration at Γ is imaginary, at 27i cm⁻¹, so in r²SCAN the crystal would distort, unless zero-point motion or heat holds it. The ions' response holds only at a minimum. Moving the atoms along the vibration at 27i cm⁻¹ would lower the space group to Pca2_1. From the electrons and the real vibrations alone, the static permittivity would be 22.2 along a, 12.9 along b and 29.7 along c, with a mean of 21.6. That leaves out a polar vibration that came out imaginary or at zero, so a real crystal's value may be far higher for a field along that vibration's dipole.", "The lowest optical vibration's kinetic energy is 61% Ag, 26% O and 13% Ta, and the highest one's 97% O.", "By site, the lowest vibration's kinetic energy is 61% Ag, 13% Ta and 12% O1.", "The structure's symmetry forbids piezoelectricity."], "on_the_method": {"known_error": "In our tests against measurements, in r²SCAN, electronic permittivities under 5, in transition metals' compounds, were typically 10% off (4 crystals)."}}, "run_times": {"this_property": ["r²SCAN DFPT Γ-point phonons, permittivity and Born charges with their ground state (32 atoms, 32 k-points, further k-points of its own for the field's response): 3.6 min on 16 vCPUs (Intel Xeon)."]}}